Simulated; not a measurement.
{"series": "Permittivity and gap: perovskite NaTaO₃, as a (hkl) film at +2% biaxial strain", "what_changes": "the film's plane", "about": "These values are gathered from the members' own records, and the series may have further members that aren't given here. A pair of members is compared in the methods that have both. The methods disagree on it if two put it in opposite orders, each by more than any stated margin, and it's otherwise too close to tell if one is within that margin. Signs are counted likewise. A percentage is null where the mean size is within the margin. Agreement between methods doesn't show that they're right.", "quantities": [{"quantity": "1000 over the static permittivity normal to the film", "methods_and_checks": ["DFT in VASP at 0 K, in small ordered cells, from structures that the learned potential PET-MAD proposed. Each functional has its own relaxations. A ferroelectric cell's permittivity is that of one frozen domain. So a dopant or strain that makes it more polar can lower it here, and yet raise it at room temperature, by bringing the Curie point nearer. No such permittivity has a check against measurements. Of the checks against measurements that bear on such cells, r²SCAN+rVV10 passed 2 and missed 3, as the members' records say. "], "members": [{"note": "In the LDA a direction is too flat to resolve, so the value may be as low as 0. Its own record lists a doubt."}, {"note": "By formal charges, its ions' shifts give a polarisation in µC/cm² of 8.1 in r²SCAN+rVV10, 11 in PBEsol and 4.5 in the LDA. Its own record lists a doubt."}, {"note": "Its own record lists a doubt.", "r²SCAN+rVV10": 6.0}]}, {"quantity": "1000 over the mean static permittivity", "methods_and_checks": ["DFT in VASP at 0 K, in small ordered cells, from structures that the learned potential PET-MAD proposed. Each functional has its own relaxations. A ferroelectric cell's permittivity is that of one frozen domain. So a dopant or strain that makes it more polar can lower it here, and yet raise it at room temperature, by bringing the Curie point nearer. No such permittivity has a check against measurements. Of the checks against measurements that bear on such cells, r²SCAN+rVV10 passed 2 and missed 3, as the members' records say. "], "members": [{"note": "Its own record lists a doubt."}, {"note": "By formal charges, its ions' shifts give a polarisation in µC/cm² of 8.1 in r²SCAN+rVV10, 11 in PBEsol and 4.5 in the LDA. Its own record lists a doubt."}, {"note": "Its own record lists a doubt."}]}, {"quantity": "the permittivity between fields of ±1 MV/cm normal to the film", "methods_and_checks": ["DFT in VASP at 0 K, in small ordered cells, from structures that the learned potential PET-MAD proposed. Each functional has its own relaxations. Of the checks against measurements that bear on such cells, r²SCAN+rVV10 passed none and missed 1, as the members' records say."], "members": [{"note": "Its own record lists a doubt."}, {"note": "Its own record lists a doubt."}, {"note": "Its own record lists a doubt."}]}, {"quantity": "the gap, in eV", "methods_and_checks": ["DFT in VASP at 0 K, in small ordered cells, from structures that the learned potential PET-MAD proposed. Each functional has its own relaxations, but for the hybrids and any G₀W₀, which are on the r²SCAN+rVV10 structures. Of the checks against measurements that bear on such cells, HSE06 passed 1 and missed none, as the members' records say."], "members": [{"note": "Its own record lists a doubt.", "r²SCAN+rVV10": 3.04, "PBEsol": 2.5, "LDA": 2.42, "HSE06": 4.01, "dielectric-dependent hybrid": 4.27}, {"note": "Its own record lists a doubt.", "r²SCAN+rVV10": 3.15, "PBEsol": 2.61, "LDA": 2.58, "HSE06": 4.14, "dielectric-dependent hybrid": 4.38}, {"note": "Its own record lists a doubt.", "r²SCAN+rVV10": 3.12, "PBEsol": 2.5, "LDA": 2.63, "HSE06": 4.11, "dielectric-dependent hybrid": 4.32}]}]}